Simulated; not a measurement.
{"formula": "Sr2Si", "space_group": "Fm-3m", "property": "surface energy and band edges", "of": {"face": "(3 3 1)", "termination": "Sr, with Si at 0.44 Å beneath it as cut"}, "method": {"name": "r²SCAN on a slab, with HSE06 for the band edges that are marked so", "program": "dft", "known_error": "In our tests on ten faces, ionisation energies were on average 0.4 eV off in HSE06 and 0.8 in r²SCAN, and up to 1.1 and 1.7 too low (MgO), and seven faces' affinities 0.3 and 0.4 eV off on average, and up to 0.9 and 1.2; the surface energy is untested."}, "notes": ["The band edges are the crystal's own, and leave out the face's states in the gap.", "The cut breaks 9.5 Sr–Si (3.30 Å) bonds per nm², besides 11.0 Sr–Sr (3.81 Å) contacts, for the two new faces together.", "The slab is bare and stoichiometric. A learned potential (PET-OMat) chose its cut and starting positions, from which r²SCAN relaxed it, with its middle held. A reconstruction may have been missed."], "structure": {"cell": {"a": 7.629}, "sites": [["Sr", "8c", 0.25, 0.25, 0.25], ["Si", "4a", 0, 0, 0]], "relaxed_in": "r²SCAN", "starting_structure": "a calculated one from the Alexandria database", "slab": {"atoms": 36, "thickness_A": 21.0, "surface_cell": {"a": 5.39, "b": 12.06, "gamma": 77.1}}}, "values": {"surface_energy_J_per_m2": 0.58, "ionisation_energy_eV": 2.93, "electron_affinity_eV": 2.4, "ionisation_energy_hse06_eV": 3.12, "electron_affinity_hse06_eV": 2.35, "gap_at_face_eV": 0.38, "filled_surface_states_above_valence_top_eV": 0.16, "tensile_surface_stress_averaged_over_directions_N_per_m": 0.6, "outer_atoms_move_out_from_slab_middle_A": {"Sr": -0.04}}, "ground_state": {"method": "r²SCAN", "program": "dft", "energy_above_hull_meV_per_atom": 6, "magnetic_order": "none"}, "notes_on_the_results": {"notes": ["The remaining notes are on the crystal's structure and ground state.", "The crystal lies 6 meV per atom above another structure of this formula, a measured one (COD 1520913) in space group Pnma.", "At its size, the gap in r²SCAN is typically 20 to 40% too narrow, by our tests, and can be under half the real one."]}, "run_times": {"this_property": ["The learned potential PET-OMat, first guess at the structure, which DFT may not use (3 atoms): 6 s on 4 vCPUs (Intel Xeon).", "The learned potential PET-OMat, screening and relaxations of candidate slabs, 3 runs (at most 128 atoms): from 24 s (1 face) to 2.0 min (8 faces) on 16 vCPUs (AMD EPYC), summing to 3.0 min.", "r²SCAN relaxation in a fixed cell (12 atoms, 25 k-points, cell with vacuum, 4 steps): 13 s on 4 vCPUs (Intel Xeon).", "r²SCAN relaxation in a fixed cell, 7 runs (cell with vacuum): from 9 s (18 atoms, 25 k-points, 2 steps) to 26 s (36 atoms, 10 k-points, 5 steps) on 16 vCPUs (AMD EPYC), summing to 2.0 min.", "r²SCAN single point, 10 runs: from 7 s (12 atoms, 9 k-points, cell with vacuum) to 45 s (18 atoms, 24 k-points, cell with vacuum) on 4 vCPUs (Intel Xeon), summing to 3.4 min.", "r²SCAN single point, 6 runs (cell with vacuum): from 10 s (24 atoms, 24 k-points) to 30 s (36 atoms, 18 k-points) on 16 vCPUs, summing to 1.8 min.", "r²SCAN single point with band energies, 4 runs (cell with vacuum): from 9 s (18 atoms, 36 k-points, bands at 12 k-points) to 52 s (48 atoms, 12 k-points, bands at 18 k-points) on 16 vCPUs (AMD EPYC), summing to 2.2 min.", "r²SCAN single point with band energies, 2 runs (3 atoms, bands at 1 k-point): 4 s (5×5×5 k-mesh) and 4 s (6×6×6 k-mesh) on 4 vCPUs (Intel Xeon).", "HSE06 single point with band energies (3 atoms, 5×5×5 k-mesh, bands at 1 k-point): 9 s on 16 vCPUs (Intel Xeon).", "HSE06 single point, 4 runs (cell with vacuum): from 13 s (12 atoms, 9 k-points) to 68 s (36 atoms, 6 k-points) on 16 vCPUs, summing to 2.6 min.", "Together these used 3.3 vCPU-hours.", "These runs were for 4 cuts of its faces together."]}}